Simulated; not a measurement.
{"material": "amorphous W₇₁Ni₂₉", "nominal_atomic_percent": {"Ni": 29.0, "W": 71.0}, "how_its_cells_were_made": "The learned potential PET-MAD-S 1.6 cooled 6 melts of about 100 atoms (starting temperature 2800 to 3000 K) at 22 to 68 K/ps, with its pressure corrected to DFT's, to 45% of their starting temperature, and then to 300 K in a few ps. VASP, in r²SCAN at one k-point, without spin, then relaxed each glass's atoms and volume at 0 K. So fast a quench leaves more disorder than a real glass has, and the composition may really crystallise or unmix.", "cell": "Number 5 of 5. One cell's values scatter about the glass's.", "atoms_in_the_cell": {"Ni": 29, "W": 71}, "structure": {"method": "A learned potential's quench, relaxed in r²SCAN by VASP.", "cubic_cell_side_angstrom": 11.347, "positions_angstrom": {"Ni": [[5.36, 6.55, 5.29], [6.42, 4.44, 5.05], [6.2, 8.63, 2.03], [2.67, 9.93, 9.88], [9.3, 7.77, 9.8], [9.74, 4.63, 0.72], [4.0, 0.6, 9.71], [1.99, 2.95, 0.48], [4.24, 4.96, 3.92], [9.55, 3.6, 8.82], [8.87, 1.25, 9.07], [8.91, 1.48, 6.54], [2.57, 3.85, 7.26], [6.54, 2.35, 6.36], [11.23, 9.15, 3.15], [2.24, 9.64, 3.28], [5.09, 1.15, 3.12], [4.19, 8.05, 9.55], [8.32, 8.27, 7.17], [4.54, 7.1, 7.45], [6.9, 1.83, 1.45], [6.8, 7.78, 9.28], [8.24, 3.01, 10.9], [5.99, 9.14, 7.22], [3.19, 6.74, 11.26], [11.26, 1.34, 8.62], [4.74, 1.92, 7.79], [1.11, 10.58, 8.17], [0.4, 1.13, 1.06]], "W": [[6.49, 8.56, 4.58], [4.94, 4.5, 7.19], [3.93, 7.4, 3.07], [9.51, 5.97, 7.45], [6.93, 6.28, 7.24], [2.97, 0.4, 4.87], [3.87, 10.55, 7.59], [0.73, 0.67, 3.37], [0.08, 3.59, 2.38], [5.6, 11.04, 0.81], [5.79, 3.49, 2.86], [2.25, 8.27, 7.6], [10.92, 5.25, 4.91], [2.93, 2.75, 2.91], [4.31, 2.72, 5.26], [7.86, 10.39, 5.85], [5.67, 7.16, 0.23], [8.28, 0.36, 11.23], [10.7, 10.51, 10.13], [9.32, 1.91, 2.03], [1.6, 7.58, 1.77], [7.51, 1.86, 4.21], [7.43, 10.94, 2.79], [9.97, 10.72, 7.41], [1.18, 3.63, 9.39], [6.16, 1.66, 10.21], [8.16, 9.91, 8.97], [10.92, 8.33, 7.85], [0.81, 5.9, 7.28], [6.28, 4.26, 0.36], [1.05, 5.25, 0.42], [10.51, 8.16, 0.68], [8.2, 6.62, 1.03], [4.42, 2.24, 0.73], [5.62, 9.96, 9.84], [1.7, 0.94, 10.28], [9.97, 10.75, 1.58], [10.54, 6.42, 2.68], [1.9, 5.31, 3.16], [1.05, 7.94, 10.03], [2.35, 1.44, 7.54], [6.34, 6.12, 2.88], [8.53, 3.94, 6.11], [10.68, 2.57, 10.87], [10.19, 2.59, 4.53], [8.68, 8.58, 2.97], [2.98, 5.9, 5.8], [4.66, 10.08, 3.24], [2.67, 5.87, 9.02], [8.56, 4.4, 3.11], [8.26, 6.39, 4.85], [0.96, 9.85, 5.56], [11.2, 3.38, 7.03], [8.03, 5.53, 9.96], [7.09, 3.44, 8.52], [3.92, 3.28, 9.69], [6.69, 0.41, 7.93], [5.48, 11.31, 5.47], [3.77, 8.86, 5.46], [3.94, 4.97, 1.35], [10.83, 5.67, 9.79], [5.31, 5.62, 9.52], [9.79, 11.14, 4.36], [2.92, 0.34, 1.65], [1.54, 3.13, 5.0], [0.28, 0.91, 6.1], [3.67, 9.11, 0.72], [1.3, 7.5, 4.61], [10.04, 8.31, 5.31], [1.11, 10.01, 0.85], [7.94, 9.2, 0.25]]}}, "density": {"method": "The volume that VASP's r²SCAN gave after the learned potential's quench.", "known_error": "Against 31 measured amorphous metals it was 3% high on average, and its root-mean-square error in a change was 9%.", "g_per_cm3": 16.8}, "resistivity": {"method": "Calculated by the Kubo–Greenwood formula, in r²SCAN without spin, by our plane-wave PAW DFT code, at 500 eV on a shifted 3×3×3 mesh. The formula's delta function is broadened to a half-width of 0.1 eV at 1/e of its height. The conductivity is averaged over the axes. The structure is VASP's relaxed one, with no thermal motion, so the temperature enters only by the Fermi function. Spin–orbit coupling, localisation beyond the cell, and a real sample's impurities, voids and surfaces are left out.", "known_error": "It narrowly missed our bar on 93 measured amorphous metals with under 40% of Mn, Fe and Co. It was about 10% low on average, and the root-mean-square error of the logarithm was 26% (32% among films), against 53% for one constant. By a split made afterwards, the 71 that are based on transition metals give 21% against 28%, with 83% of clearly different pairs in the right order, where our bar is 85%. All ten that measure over 300 µΩ cm came out at 0.4 to 0.7 of that. Only one of the 93 held nitrogen, and none was a boride or phosphide of an early transition metal.", "at_300_k_microohm_cm": 133.0, "at_other_broadenings_microohm_cm": {"0.05 eV": 140.0, "0.2 eV": 134.0, "0.4 eV": 132.0}, "notes_on_the_results": {"cautions": ["Among the checked alloys that were calculated at 100 to 200 µΩ cm, one constant did as well as this method (22%), so a small difference from another such alloy may not be real."]}}, "density_of_states": {"method": "Our sums over the same levels, in r²SCAN without spin, by our plane-wave PAW DFT code, each broadened by exp(−x²/s²) with s = 0.15 eV, and counting both spins.", "known_error": "It wasn't checked against measurements. A measured Sommerfeld coefficient is larger than the bare one, by the electrons' coupling to vibrations and spins.", "at_the_fermi_level_per_ev_and_atom": 0.8}, "run_times": ["r²SCAN ground state and Kubo–Greenwood sums in our DFT code (100 atoms): 322 s on 16 vCPUs (AMD EPYC)."]}